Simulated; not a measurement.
{"formula": "Y6GaS5", "space_group": "C2/m", "property": "relaxed structure and formation energy", "method": {"name": "r²SCAN", "program": "dft", "known_error": "On compounds other than oxides and halides in our tests, it missed measured formation enthalpies by 0.06 eV per atom and volumes by 1.6% on average. Its competing phases and elements may have used any of our builds. Put on one zero, their energies agreed within 0.13 meV per atom in nine of ten, but about one magnetic run in fifty ended in another state."}, "notes": ["A learned potential took the relaxation's first steps, and DFT finished it. No distortion of lower symmetry was looked for, except any that an order of spins or orbitals brings, so the crystal may be unstable against one.", "The hull is built from a list of measured and predicted phases of these elements, in the same method. Most of those were relaxed by a learned potential and then loosely by DFT, which in a few left the potential's cell as it was.", "In our tests the cohesive energies of 22 transition metals missed by 0.4 eV per atom on average, and a compound carries its elements' errors in proportion.", "The states at the Fermi level are averaged over about 0.1 eV.", "A label such as Y1 counts that element's sites, in the structure's order.", "The formation energy is relative to hcp Y (ferromagnetic in r²SCAN, unlike the real metal; the moments lower that metal by about 40 meV per Y atom), α-Ga and orthorhombic S₈.", "Our list of phases has no other structure of this formula, so none was compared."], "structure": {"cell": {"a": 6.875, "b": 11.872, "c": 6.861, "beta": 109.44}, "sites": [["Y", "4i", 0.2483, 0, 0.7515], ["Y", "8j", 0.2485, 0.1659, 0.2486], ["Ga", "2a", 0, 0, 0], ["S", "2d", 0, 0.5, 0.5], ["S", "4g", 0, 0.3338, 0], ["S", "4h", 0, 0.1678, 0.5]], "relaxed_in": "r²SCAN", "before_relaxation": {"source": "a calculated one from the Alexandria database", "space_group": "C2/m", "cell": {"a": 6.896, "b": 11.884, "c": 6.869, "beta": 109.38}, "sites": [["Y", "4i", 0.2502, 0, 0.7507], ["Y", "8j", 0.2497, 0.1668, 0.2498], ["Ga", "2a", 0, 0, 0], ["S", "2d", 0, 0.5, 0.5], ["S", "4g", 0, 0.3334, 0], ["S", "4h", 0, 0.1674, 0.5]]}}, "values": {"formation_energy_eV_per_atom": -2.039, "energy_above_hull_meV_per_atom": 3, "cohesive_energy_eV_per_atom": 5.57, "band_gap_eV": 0.0, "states_at_fermi_level_per_eV_per_atom": 0.33, "unenhanced_sommerfeld_coefficient_mJ_per_K2_per_mol_of_atoms": 0.77, "density_g_per_cm3": 4.8, "volume_Å3_per_atom": 22.0, "magnetic_order": "none", "dimensions_of_bonding": 3, "is_polar": false, "nearest_neighbours_Å": {"Y–Ga": 2.79, "Y–S": 2.8}, "neighbours": {"Y1": "1 Ga at 2.79 Å and 5 S (2 at 2.80, 2 at 2.81 and 1 at 2.82 Å)", "Y2": "1 Ga at 2.79 Å and 5 S (4 at 2.80 and 1 at 2.81 Å)", "Ga": "6 Y at 2.79 Å [octahedron]", "S1": "6 Y (4 at 2.80 and 2 at 2.82 Å)", "S2": "6 Y at 2.80 Å", "S3": "6 Y (2 at 2.80 and 4 at 2.81 Å)"}, "shortest_distances_of_other_pairs_Å": {"Y–Y": 3.94}, "lowest_mixture_of_other_formulas": [{"formula": "Y5GaS4", "space_group": "I4/m", "share_of_atoms": 0.833, "formation_energy_eV_per_atom": -1.998, "structure_is_from": "Alexandria"}, {"formula": "YS", "space_group": "Fm-3m", "share_of_atoms": 0.167, "formation_energy_eV_per_atom": -2.264, "structure_is_from": "the Materials Project"}], "energy_above_that_mixture_meV_per_atom": 3}, "notes_on_the_results": {"notes": ["Through its 5 S, each Y shares edges with 8 Y, and corners with 9 Y (Y–S–Y 89 to 180°). That count leaves out Ga.", "The relaxed crystal is itself among the listed phases, one from Alexandria.", "No lower state came from starting with parallel spins."]}, "run_times": {"relaxation_and_ground_state": ["The learned potential PET-MAD, first guess at the structure, which DFT may not use (12 atoms): 14 s on 4 vCPUs (AMD EPYC).", "r²SCAN single point, 2 runs (12 atoms): 15 s (5×5×5 k-mesh, light settings) and 16 s (32 k-points, spin-polarised) on 4 vCPUs (AMD EPYC).", "r²SCAN single point, 3 runs (12 atoms): from 8 s (5×5×5 k-mesh, spin-polarised, light settings) to 10 s (7×7×7 k-mesh) on 16 vCPUs (AMD EPYC), summing to 26 s.", "r²SCAN relaxation (12 atoms, 160 k-points, 5 steps): 14 s on 16 vCPUs (AMD EPYC).", "r²SCAN single point with band energies (12 atoms, 192 k-points, bands at 222 k-points): 19 s on 16 vCPUs (AMD EPYC).", "Together these used 19 vCPU-minutes."]}}